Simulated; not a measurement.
{"formula": "In2WO6", "space_group": "P4_2/mnm", "property": "relaxed structure and formation energy", "method": {"name": "r²SCAN", "program": "dft", "known_error": "On oxides and halides in our tests, it missed measured formation enthalpies by 0.07 eV per atom and volumes by 1% on average. Its competing phases and elements may have used any of our builds. Put on one zero, their energies agreed within 0.13 meV per atom in nine of ten, but about one magnetic run in fifty ended in another state."}, "notes": ["A learned potential took the relaxation's first steps, and DFT finished it. No distortion of lower symmetry was looked for, except any that an order of spins or orbitals brings, so the crystal may be unstable against one.", "The values with spin–orbit coupling rest on a further run, with no atom moved. All the others leave it out.", "The hull is built from a list of measured and predicted phases of these elements, in the same method. Most of those were relaxed by a learned potential and then loosely by DFT, which in a few left the potential's cell as it was.", "In our tests the cohesive energies of 22 transition metals missed by 0.4 eV per atom on average, and a compound carries its elements' errors in proportion.", "A label such as O1 counts that element's sites, in the structure's order.", "The formation energy is relative to tetragonal In, bcc W and O₂ molecules.", "The gap in r²SCAN is typically 20 to 30% too narrow, by our tests."], "values": {"formation_energy_eV_per_atom": -2.035, "energy_above_hull_meV_per_atom": 23, "cohesive_energy_eV_per_atom": 5.35, "band_gap_eV": 2.04, "gap_is_direct": true, "least_direct_gap_eV": 2.04, "density_g_per_cm3": 7.63, "volume_Å3_per_atom": 12.33, "magnetic_order": "none", "formation_energy_with_spin_orbit_eV_per_atom": -2.027, "band_gap_with_spin_orbit_eV": 2.03, "least_direct_gap_with_spin_orbit_eV": 2.03, "dimensions_of_bonding": 3, "is_polar": false, "nearest_neighbours_Å": {"W–O": 1.92, "In–O": 2.13}, "neighbours": {"In": "6 O (2 at 2.13, 2 at 2.16 and 2 at 2.19 Å) [InO₆ octahedron, angles 72 to 101°]", "W": "6 O (4 at 1.92 and 2 at 1.93 Å) [WO₆ octahedron, angles 84 to 96°]", "O1": "1 W at 1.93 Å and 2 In at 2.16 Å", "O2": "1 W at 1.92 Å and 2 In at 2.13 and 2.19 Å"}, "shortest_distances_of_other_pairs_Å": {"In–In": 3.15, "In–W": 3.21}, "lowest_mixture_of_other_formulas": [{"formula": "In2O3", "space_group": "Ia-3", "share_of_atoms": 0.556, "formation_energy_eV_per_atom": -1.851, "structure_is_from": "the Materials Project"}, {"formula": "WO3", "space_group": "Pbcn", "share_of_atoms": 0.444, "formation_energy_eV_per_atom": -2.313, "structure_is_from": "the Materials Project"}], "energy_above_that_mixture_meV_per_atom": 22}, "structure": {"cell": {"a": 4.817, "c": 9.561}, "sites": [["In", "4e", 0, 0, 0.3355], ["W", "2a", 0, 0, 0], ["O", "4f", 0.2829, 0.2829, 0], ["O", "8j", 0.3117, 0.3117, 0.3504]], "relaxed_in": "r²SCAN", "before_relaxation": {"source": "a calculated one from the Alexandria database", "space_group": "P4_2/mnm", "cell": {"a": 4.889, "c": 9.714}, "sites": [["In", "4e", 0, 0, 0.3355], ["W", "2a", 0, 0, 0], ["O", "4f", 0.2843, 0.2843, 0], ["O", "8j", 0.312, 0.312, 0.3495]]}}, "notes_on_the_results": {"notes": ["Through its 6 O, In shares edges with 1 In and 1 W, and corners with 4 In (In–O–In 122°) and 4 W. Through its 6 O, W shares edges with 2 In, and corners with 8 In.", "The crystal lies 23 meV per atom above another structure of this formula, one built by analogy with a form of Fe₂WO₆, in space group Pbcn. That structure has a formation energy of −2.057 eV per atom and 12.1 Å³ per atom, and is listed with 36 atoms in its primitive cell. On its own mesh of k-points, that structure's gap is 3.0 eV in r²SCAN.", "No moments survive from a start with parallel spins.", "The band gap is direct, at Γ."]}, "run_times": {"relaxation_and_ground_state": ["The learned potential PET-MAD, first guess at the structure, which DFT may not use (18 atoms): 14 s on 4 vCPUs (AMD EPYC).", "r²SCAN single point, 3 runs (18 atoms): from 5 s (32 k-points) to 16 s (192 k-points) on 4 vCPUs (AMD EPYC), summing to 33 s.", "r²SCAN relaxation (18 atoms, 75 k-points, 5 steps): 11 s on 4 vCPUs (AMD EPYC).", "r²SCAN single point with band energies, 2 runs (18 atoms, 75 k-points): 5 s (bands at 3 k-points) and 17 s (bands at 45 k-points) on 4 vCPUs (AMD EPYC).", "r²SCAN+SOC single point with band energies (18 atoms, 32 k-points, bands at 10 k-points): 11 s on 16 vCPUs (AMD EPYC).", "Together these used 8.3 vCPU-minutes."]}}